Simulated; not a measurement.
{"formula": "LuFe2", "space_group": "Fd-3m", "property": "relaxed structure and ground state", "method": {"name": "vdW-DF3-opt2", "program": "VASP 6.6.1", "in_general": "The crystal is relaxed with density functional theory in VASP, a plane-wave PAW code, using vdW-DF3-opt2, a nonlocal van der Waals functional, with spin. DFT starts from a learned potential's guess (PET-MAD or PET-OMat) where that lies near the starting structure, and from the starting structure too where the guess goes far. A few collinear magnetic orders are tried wherever a moment survives, and the relaxation keeps the starting symmetry unless such an order lowers it. All this is at 0 K, for perfectly ordered crystals, without zero-point energy, spin–orbit coupling or a Hubbard U. VASP gives the energies, forces and stresses, and our own optimiser moves the atoms and the cell, with the stress corrected for the finite cutoff.", "caveats": ["This functional's exchange is a GGA's, which makes a magnetic insulator's gap far too narrow, or closes it. In our test rev-vdW-DF2 gave NiCl₂ 1.0 eV, where HSE06 gave 4.2."]}, "notes": ["This functional's exchange is a GGA's, which makes a magnetic insulator's gap far too narrow, or closes it. In our test rev-vdW-DF2 gave NiCl₂ 1.0 eV, where HSE06 gave 4.2."], "structure": {"origin_choice": 2, "cell": {"a": 7.052}, "sites": [["Lu", "8a", 0.125, 0.125, 0.125], ["Fe", "16d", 0.5, 0.5, 0.5]], "relaxed_in": "vdW-DF3-opt2", "starting_structure": "a calculated one from the Materials Project", "before_relaxation": {"space_group": "Fd-3m", "origin_choice": 2, "cell": {"a": 7.204}, "sites": [["Lu", "8a", 0.125, 0.125, 0.125], ["Fe", "16d", 0.5, 0.5, 0.5]]}}, "values": {"volume_Å3_per_atom": 14.61, "density_g_per_cm3": 10.86, "formation_energy_eV_per_atom": -0.189, "band_gap_eV": 0.0, "magnetic_order": "ferromagnetic", "net_spin_moment_μB_per_formula_unit": 2.85, "largest_atomic_spin_moment_μB": 1.68}, "notes_on_the_results": {"notes": ["Relaxed LuFe₂: space group Fd-3m, 6 atoms in the primitive cell, 14.61 Å³ per atom, 10.86 g/cm³", "Neighbours: Lu has 12 Fe at 2.92 Å and 4 Lu at 3.05 Å. Fe has 6 Fe at 2.49 Å and 6 Lu at 2.92 Å [icosahedron].", "Formation energy: −0.189 eV per atom, from hcp Lu (space group P6_3/mmc) and ferromagnetic bcc Fe (space group Im-3m).", "Magnetism: ferromagnetic, with a net moment of 2.85 μB per formula unit (μ₀M = 0.758 T). The moments within atomic spheres, whose radii are about 0.4 of each atom's shortest bond and so grow with it, are Lu −0.22, Fe 1.68 μB.", "This is the lowest state found from 11 collinear starts. On the structure relaxed from parallel spins, rougher runs with fewer k-points give the states these energies in meV per Fe, by the share of Fe–Fe pairs that are opposed: parallel, 0; 1/4 at 2.49 Å and half at 4.32 Å, +84; 1/3 at 2.49 Å and 2/3 at 4.32 Å, +100; 2/3 at 2.49 Å and 2/3 at 4.32 Å (1.2 μB on Fe), +145. With each relaxed and with the full k-points, the best other state lies 83 meV per Fe higher. The list leaves out further states, from +172 up.", "Band gap (vdW-DF3-opt2): none, so it is a metal. The density of states at the Fermi level, averaged over about 0.1 eV, is 0.95 per eV per atom. Its spin polarisation is 31%, in favour of the majority spin."]}, "run_times": {"this_calculation": ["VASP, vdW-DF3-opt2 single point, 16 runs: from 45 s (6 atoms, 4×4×4 k-mesh, spin-polarised, light settings) to 13 min (12 atoms, 256 k-points, spin-polarised) on 16 vCPUs, summing to 50 min.", "The learned potential PET-OMat, finite-difference Hessian to precondition DFT's relaxation, 2 runs: 8 s (12 atoms) and 10 s (6 atoms) on 4 vCPUs (AMD EPYC).", "VASP, vdW-DF3-opt2 relaxation, 2 runs (spin-polarised): 4.3 min (6 atoms, 6×6×6 k-mesh, 3 steps) and 14 min (12 atoms, 108 k-points, 4 steps) on 16 vCPUs (AMD EPYC).", "VASP, vdW-DF3-opt2 single point with band energies (6 atoms, 8×8×8 k-mesh, bands at 68 k-points, spin-polarised): 5.3 min on 16 vCPUs (AMD EPYC).", "Together these used 20 vCPU-hours."]}}